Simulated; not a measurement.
{"formula": "K2U3O8(SeO3)2", "space_group": "P-1", "property": "relaxed structure and formation energy", "method": {"name": "r²SCAN", "program": "dft", "known_error": "On compounds of Pa to Cm in our tests, with or without rVV10, it missed over 50 measured formation enthalpies by 0.07 to 0.08 eV per atom and 147 volumes by 2.2% on average. Its competing phases and elements may have used any of our builds. Put on one zero, their energies agreed within 0.13 meV per atom in nine of ten, but about one magnetic run in fifty ended in another state."}, "notes": ["A learned potential took the relaxation's first steps, and DFT finished it. No distortion of lower symmetry was looked for, except any that an order of spins or orbitals brings, so the crystal may be unstable against one.", "The values with spin–orbit coupling rest on a further run, with no atom moved. All the others leave it out. With Pa to Cm we haven't tested the coupling's effect on the formation energy against measurement, and it can differ much between functionals and between programs.", "The hull is built from a list of measured and predicted phases of these elements, in the same method. Most of those were relaxed by a learned potential and then loosely by DFT, which in a few left the potential's cell as it was.", "In our tests the cohesive energies of Th to Cm missed by up to 1 eV per atom.", "A label such as U1 counts that element's sites, in the structure's order.", "The formation energy is relative to bcc K, α-U, trigonal Se and O₂ molecules.", "Our list of phases has no other structure of this formula, so none was compared.", "Uranium has no stable isotope, so this crystal is radioactive.", "Where empty 5f levels set the gap, that in r²SCAN can be far narrower than a hybrid functional's, and we haven't tested it against measurement.", "With spin–orbit coupling a gap in r²SCAN is usually too narrow, so it needn't be nearer the real one than the gap without."], "values": {"formation_energy_eV_per_atom": -2.506, "energy_above_hull_meV_per_atom": 0, "cohesive_energy_eV_per_atom": 5.5, "band_gap_eV": 2.21, "gap_is_direct": true, "least_direct_gap_eV": 2.21, "density_g_per_cm3": 5.36, "volume_Å3_per_atom": 17.33, "magnetic_order": "none", "formation_energy_with_spin_orbit_eV_per_atom": -2.522, "band_gap_with_spin_orbit_eV": 1.82, "least_direct_gap_with_spin_orbit_eV": 1.85, "dimensions_of_bonding": 3, "is_polar": false, "nearest_neighbours_Å": {"Se–O": 1.7, "U–O": 1.8, "K–O": 2.76}, "neighbours": {"K": "7 O at 2.76 to 3.00 Å [1 more O at 3.47 Å]", "U1": "8 O (2 at 1.81, 2 at 2.25 and 4 at 2.61 to 2.65 Å, the nearest two 180° apart) [distorted UO₈ hexagonal bipyramid]", "U2": "7 O (2 at 1.80 to 1.82 and 5 at 2.27 to 2.41 Å, the nearest two 177° apart) [distorted UO₇ pentagonal bipyramid]", "Se": "3 O (2 at 1.70 and 1 at 1.71 Å) [SeO₃ trigonal pyramid]", "O1 and O7": "1 U at 1.81 to 1.82 Å and 2 K at 2.76 to 2.83 Å", "O2 and O4": "1 Se at 1.70 to 1.71 Å and 2 U at 2.40 to 2.65 Å", "O3": "1 Se at 1.70 Å, 1 U at 2.40 Å and 1 K at 2.83 Å", "O5": "3 U (1 at 2.25, 1 at 2.27 and 1 at 2.28 Å) and 1 K at 3.00 Å", "O6": "1 U at 1.80 Å and 1 K at 2.76 Å"}, "shortest_distances_of_other_pairs_Å": {"U–U": 3.71, "K–U": 3.87}, "lowest_mixture_of_other_formulas": [{"formula": "UO2(SeO3)", "space_group": "P2_1/m", "share_of_atoms": 0.5, "formation_energy_eV_per_atom": -2.212, "structure_is_from": "the Materials Project"}, {"formula": "K2U2O7", "space_group": "P2_1", "share_of_atoms": 0.393, "formation_energy_eV_per_atom": -3.075, "structure_is_from": "the Materials Project"}, {"formula": "K2Se2O5", "space_group": "Pbca", "share_of_atoms": 0.107, "formation_energy_eV_per_atom": -1.367, "structure_is_from": "the Materials Project"}], "energy_above_that_mixture_meV_per_atom": -45}, "structure": {"cell": {"a": 7.094, "b": 6.943, "c": 8.175, "alpha": 105.52, "beta": 103.64, "gamma": 100.49}, "sites": [["K", "2i", 0.2975, 0.6162, 0.1497], ["U", "1a", 0, 0, 0], ["U", "2i", 0.4035, 0.8231, 0.767], ["Se", "2i", 0.173, 0.3146, 0.4467], ["O", "2i", 0.0405, 0.2242, 0.9276], ["O", "2i", 0.0457, 0.7464, 0.7217], ["O", "2i", 0.265, 0.5686, 0.4758], ["O", "2i", 0.2898, 0.1967, 0.3045], ["O", "2i", 0.3147, 0.9754, 0.01], ["O", "2i", 0.3886, 0.0324, 0.677], ["O", "2i", 0.4139, 0.6022, 0.8445]], "relaxed_in": "r²SCAN", "before_relaxation": {"source": "a guess, made by putting other elements into another crystal's structure, and relaxing or resizing it with learned potentials", "space_group": "P-1", "cell": {"a": 7.126, "b": 7.128, "c": 8.304, "alpha": 107.42, "beta": 104.79, "gamma": 99.43}, "sites": [["K", "2i", 0.3017, 0.612, 0.1514], ["U", "1a", 0, 0, 0], ["U", "2i", 0.4009, 0.8216, 0.7689], ["Se", "2i", 0.1829, 0.3198, 0.4474], ["O", "2i", 0.0263, 0.2191, 0.9296], ["O", "2i", 0.0453, 0.7552, 0.7166], ["O", "2i", 0.2607, 0.57, 0.4767], ["O", "2i", 0.2936, 0.21, 0.2968], ["O", "2i", 0.3145, 0.9847, 0.0056], ["O", "2i", 0.3921, 0.0241, 0.6788], ["O", "2i", 0.4075, 0.6071, 0.8472]]}}, "notes_on_the_results": {"notes": ["Through its 8 O, U1 shares edges with 4 U and 2 Se. Through its 7 O, U2 shares edges with 3 U, and corners with 3 Se. Through its 3 O, Se shares an edge with 1 U, and corners with 3 U. That count leaves out K.", "No moments survive from a start with parallel spins.", "The band gap is direct, at Γ. The conduction bands are as low at the zone-boundary point k = (0, 0.5, −0.5), to within 0.01 eV. Here k is in the reciprocal axes of the conventional cell."]}, "run_times": {"relaxation_and_ground_state": ["The learned potential PET-OMat, first guess at the structure, which DFT may not use (21 atoms): 9 s on 4 vCPUs (Intel Xeon).", "r²SCAN single point, 2 runs (21 atoms): 8 s (120 k-points) and 46 s (36 k-points, spin-polarised) on 16 vCPUs.", "r²SCAN single point (21 atoms, 3×3×3 k-mesh): 25 s on 4 vCPUs (Intel Xeon).", "r²SCAN relaxation (21 atoms, 36 k-points, 12 steps): 2.3 min on 16 vCPUs (Intel Xeon).", "r²SCAN single point with band energies, 2 runs (21 atoms, 36 k-points): 9 s (bands at 145 k-points) and 16 s (bands at 30 k-points) on 16 vCPUs.", "r²SCAN+SOC single point with band energies, 2 runs (21 atoms, 3×3×3 k-mesh): 15 s (with a search for the band edges over many further k-points) and 35 s (bands at 12 k-points) on 16 vCPUs.", "Together these used 74 vCPU-minutes."]}}